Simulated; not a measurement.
{"formula": "In2RuI8", "space_group": "C2/m", "property": "Bader charges", "method": {"name": "r²SCAN+rVV10, with Bader's analysis of the density", "program": "our DFT code", "known_error": "In our tests on over 100 crystals, our DFT code's and VASP's mean charges of an element differed by 0.01 e in the median, and by about 0.3 e at most, in perchlorates, where our DFT code's match a calculation with all the electrons."}, "notes": ["Sites are numbered by element in the order of the structure's list, and are given only where an element's atoms differ by 0.05 e or more.", "A Bader charge is not an oxidation state: in a salt it's usually smaller, and in an alloy it also counts how the atoms share the space.", "Our own script averages the atoms' charges, and gives any maximum of the density on a bond between two like atoms of a non-metal or metalloid to those atoms.", "The values leave out spin–orbit coupling.", "The remaining notes are on the crystal's structure and ground state.", "The gap of a halide in r²SCAN+rVV10 is typically 25 to 35% too narrow, by our tests."], "caution": "The crystal's structure or ground state is in some doubt; see the notes after the results.", "values": {"mean_charges_e": {"In": 1.1, "Ru": 0.38, "I": -0.32}, "charges_of_unlike_sites_e": {"I1": -0.26, "I2": -0.44, "I3": -0.29}, "mean_basin_volumes_Å3": {"In": 21.7, "Ru": 16.9, "I": 45.9}}, "structure": {"cell": {"a": 14.9, "b": 8.087, "c": 7.114, "beta": 90.18}, "sites": [["In", "4i", 0.1561, 0, 0.5561], ["Ru", "2a", 0, 0, 0], ["I", "4i", 0.1631, 0, 0.1681], ["I", "4i", 0.3311, 0, 0.6616], ["I", "8j", 0.0616, 0.2367, 0.7652]], "relaxed_in": "r²SCAN+rVV10", "starting_structure": "a calculated one from the Alexandria database"}, "ground_state": {"method": "r²SCAN+rVV10", "program": "our DFT code", "energy_above_hull_meV_per_atom": 48, "magnetic_order": "none"}, "notes_on_the_results": {"notes": ["The remaining notes are on the crystal's structure and ground state.", "The crystal's relaxation moved far from the starting structure."]}, "run_times": {"this_property": ["Our DFT code, r²SCAN+rVV10 single point with Bader charges (11 atoms, 90 k-points): 17 s on 16 vCPUs (Intel Xeon)."]}}